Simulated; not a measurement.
{"formula": "MgMn2(BO3)2", "space_group": "R-3", "property": "refractive index and optical absorption", "method": {"name": "r²SCAN+U by independent particles, moved to HSE06's gap, without excitons, local fields, phonons or spin–orbit coupling", "program": "dft", "known_error": "We have no test on magnets, and in our tests on 54 other crystals with direct gaps over 1.2 eV, it missed the refractive index measured below the gap by 3% on average."}, "notes": ["In a magnet one shift for all transitions is crude, and those within an ion's own shell, which colour many such crystals, are missing.", "The onsets share the error of HSE06's gap. We have no test on such salts of divalent manganese, and in our tests on ten ionic halides without moments, to which it gave 4 to 6 eV, HSE06 was 1.1 to 2.6 eV narrower than the measured band gap.", "The remaining notes are on the crystal's structure and ground state.", "In our tests on oxides of divalent Mn or Ni, the gap in r²SCAN with a U was mostly too narrow, by up to 1.8 eV.", "r²SCAN+U can choose the wrong magnetic order, or give one to a crystal that really has none."], "caution": "The crystal's structure or ground state is in some doubt; see the notes after the results.", "values": {"refractive_index_at_long_wavelengths": 1.77, "electronic_permittivity": 3.15, "refractive_index_at_589_nm": 1.8, "refractive_index_at_589_nm_by_polarisation": {"across c": 1.83, "along c": 1.74}, "birefringence_at_long_wavelengths": 0.083, "birefringence_at_589_nm": 0.088, "abbe_number": 51, "onset_of_direct_absorption_at_1_per_μm_eV": 5.74, "onset_above_band_gap_eV": 0.84, "onset_of_direct_absorption_at_10_per_μm_eV": 5.85, "direct_absorption_at_589_nm_per_μm": 0, "efficiency_of_an_ideal_solar_cell_0.5_μm_thick_by_direct_absorption_percent": 0.0}, "structure": {"cell": {"a": 4.861, "c": 15.802}, "sites": [["Mg", "3a", 0, 0, 0], ["Mn", "6c", 0, 0, 0.1933], ["B", "6c", 0, 0, 0.4146], ["O", "18f", 0.0303, 0.4054, 0.2499]], "relaxed_in": "r²SCAN+U (U = 1.7 eV on Mn)", "starting_structure": "a calculated one from the Alexandria database"}, "ground_state": {"method": "r²SCAN+U", "program": "dft", "energy_above_hull_meV_per_atom": 8, "magnetic_order": "antiferromagnetic"}, "notes_on_the_results": {"notes": ["Every transition is moved up by 1.00 eV, which makes the least direct gap 5.10 eV, as in HSE06. The band gap in HSE06 is 4.90 eV, and without phonons nothing is absorbed between the two.", "The transition across r²SCAN+U's least direct gap, at Γ, is weak: its Kane energy 2|p|²/m is 0.05 eV, as a mean over polarisations (0.07 across c and 0.00 along c). That is summed over the 2 transitions within about 0.03 eV of the lowest. The first transition at that point whose mean Kane energy is 1 eV or more lies 1.24 eV higher.", "Direct absorption that is under 1 per μm, but can still matter in a thick piece, begins at the least direct gap of 5.10 eV.", "Some polarisation reaches 1 per μm at 5.70 eV, and at 5.81 eV all of them do, a spread of 0.11 eV. By axis, it is first reached at 5.70 eV across c and 5.81 eV along c.", "Up to 12 eV, the mean ε₂, smoothed by 0.1 eV, has peaks of 1.0 at 6.3 eV, 3.0 at 8.0 eV, 3.2 at 8.9 eV and 3.0 at 10.3 eV.", "The remaining notes are on the crystal's structure and ground state.", "The crystal's relaxation moved far from the starting structure.", "The crystal's relaxation began in space group P-1 with 11 atoms in the primitive cell, and ended within 0.03 Å of the higher symmetry of space group R-3."]}, "run_times": {"this_property": ["HSE06 single point with band energies (11 atoms, 4×4×4 k-mesh, bands at 1 k-point, spin-polarised): 24 s on 16 vCPUs (AMD EPYC).", "r²SCAN+U single point with independent-particle optics (11 atoms, 432 k-points, 79 bands, k·p interpolation between the k-points, spin-polarised): 37 s on 16 vCPUs (AMD EPYC).", "r²SCAN+U single point with independent-particle optics (11 atoms, 432 k-points, 1 k-point for the optics, 28 empty bands, spin-polarised): 25 s on 16 vCPUs (AMD EPYC).", "Together these used 23 vCPU-minutes."]}}